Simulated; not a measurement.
{"material": "LaPd₅ on ZnO(0001)", "family": "contacts to zinc oxide and gallium oxide", "design": {"semiconductor": "ZnO", "face": "(0001)", "contact": "LaPd5"}, "name": "LaPd₅ on ZnO(0001)", "semiconductor": "ZnO", "semiconductor_face": "(0001)", "contact": "LaPd5", "contact_structure": "relaxed from COD 1522597", "contact_space_group": "P6/mmm", "spin": "none, so any magnetic order is left out", "terminating_element": null, "segregated_element": null, "method": "Periodic cells of alternating semiconductor and contact, each with two interfaces and its own orientation of the contact, which takes the strain. The learned potential PET-MAD chose each cell's endings and arrangement. Our DFT code then relaxed all but the semiconductor's middle in r²SCAN (PAW, 480 eV). A barrier joins r²SCAN's Fermi level to the bulk's HSE06 band edges through the electrostatic potential in that middle, with spin–orbit coupling in the valence edge. It is the named face's, and the interface energy is the mean of that face's and the opposite one's. The interface energy is against the bulk semiconductor and the strained contact, whose strain energy is the learned potential's, at the chemical potentials given, which are in the middle of any range that is left free, and against the pure element for any added atoms. That with no reservoir has each cell at the potentials that favour it least, of those that the two crystals allow. A relaxation has settled once its forces are under 0.12 eV/Å and the next step promises under 0.03 eV, or once they are under 0.35 eV/Å and two steps have gained under 0.03 eV.", "check_against_measurements": {"summary": "This method failed its comparison with measurements on such contacts. Against published electron barriers of 28 contacts on ZnO and β-Ga₂O₃, it was 0.57 eV off (root mean square), and 0.28 eV too low on average. The difference between two contacts was 0.75 eV off, which is worse than the 0.25 eV of predicting none, as it makes barriers vary with the metal far more than measured ones do. Compounds and interface energies are unchecked. That comparison came before the search was made to favour stoichiometric faces, and a rerun of most of its cases was still worse than predicting none. The calculated gaps of ZnO and β-Ga₂O₃ are only 2.50 and 4.19 eV, against a measured 3.35 (as quoted in Allen's thesis, University of Canterbury, 2008) and 4.88 (as quoted by Mock et al., Physical Review B 96, 245205, 2017), so hole barriers are probably too low. So these values are this method's, and aren't known to be a real contact's.", "properties": {}}, "notes": ["on this polar face the barrier is rough, as the potential's slope in the semiconductor's middle is followed in a straight line to the face", "every interface is clean and at 0 K; the search lets the outer 3 to 4 Å of each crystal mix, which for a reactive metal can take up most or all of the contact, as that may be only 11 Å thick", "the search is short and can miss the lowest arrangement, and the barriers have no image lowering or band bending", "the k-mesh is shifted to leave out the zone's centre, so states at a band's very edge aren't sampled; a negative barrier means that the Fermi level lies in the band, and its size is rough", "VASP supplied the band edges' small steps from the k-mesh to the true extrema, and the spin–orbit shift", "in choosing the cells, any more or less O than a stoichiometric face has was priced at whichever end of the semiconductor's range of chemical potentials favours it least", "the search could add or remove outer atoms, so the element that meets the contact needn't be the one that usually ends this face"], "caution": "Some of these results are doubtful; see the notes after them.", "electron_barrier_eV": -1.46, "hole_barrier_eV": 3.96, "hse06_band_gap_eV": 2.5, "interface_energy_J_per_m2": -0.6, "interface_energy_with_no_reservoir_J_per_m2": 1.8, "values_are": "means over the cells", "cells_without_a_result": 0, "barrier_standard_error_eV": 0.27, "barrier_standard_error_is": "from the 0.27 eV by which such a contact's cells usually scatter", "chemical_potentials_against_the_elements_eV": {"Zn": -1.64, "O": -1.64, "La": -1.82, "Pd": -0.36}, "cells": [{"contact_face": "(0001)", "contact_strains_percent": [5.0, 5.0], "area_angstrom2": 27.3, "formula": "La7O28Pd17Zn27", "electron_barrier_eV": -1.46, "hole_barrier_eV": 3.96, "interface_energy_J_per_m2": -0.6, "rough_electron_barrier_at_the_opposite_face_eV": 0.46, "depth_of_the_deepest_atom_whose_bonding_differs_from_the_bulks_angstrom": 5.1, "k_mesh": [6, 6, 1], "largest_force_eV_per_angstrom": 0.072, "relaxation_settled": true, "thickest_mixed_layer_angstrom": 3.3, "contact_atoms": 24, "contact_atoms_over_3.6_angstrom_from_the_semiconductors": 15, "structure_from_the_learned_potential": {"lattice_angstrom": [[0.0, 5.61, 0.0], [-4.858, -2.805, 0.0], [1.931, -0.426, 43.038]], "species": ["Pd", "Pd", "Pd", "La", "Pd", "Pd", "O", "La", "O", "O", "O", "Zn", "Zn", "Zn", "O", "O", "O", "Zn", "Zn", "Zn", "O", "O", "O", "Zn", "Zn", "Zn", "O", "O", "O", "Zn", "Zn", "Zn", "O", "O", "O", "Zn", "Zn", "Zn", "O", "O", "O", "Zn", "Zn", "Zn", "O", "O", "O", "Zn", "Zn", "Zn", "Zn", "Zn", "Zn", "O", "O", "La", "O", "O", "Zn", "O", "La", "O", "Zn", "Zn", "Pd", "Pd", "La", "Pd", "Pd", "Pd", "La", "Pd", "Pd", "Pd", "Pd", "Pd", "La", "Pd", "Pd"], "cartesian_positions_angstrom": [[-2.656, -0.766, -17.279], [-0.243, 3.403, -17.012], [-2.712, 2.032, -17.094], [-0.322, 0.566, -15.491], [-3.319, 0.523, -14.884], [-2.127, 3.451, -14.938], [-1.369, -0.452, -13.782], [-0.046, 3.772, -12.507], [-1.536, 2.858, -10.825], [-4.849, 2.709, -10.809], [-3.332, 0.056, -10.788], [-1.737, -0.859, -10.114], [-4.857, -1.052, -10.104], [-3.129, 1.929, -10.1], [-1.634, -0.925, -8.154], [-0.001, 1.852, -8.148], [-3.22, 1.883, -8.144], [-3.252, 0.008, -7.51], [-0.001, 5.592, -7.507], [-1.603, 2.817, -7.504], [-3.243, 0.003, -5.541], [0.001, -0.002, -5.539], [-1.617, 2.81, -5.537], [-0.0, 1.868, -4.903], [-1.623, 4.678, -4.903], [-3.237, 1.871, -4.904], [0.0, 1.87, -2.929], [-1.619, 4.675, -2.929], [-3.239, 1.87, -2.929], [-3.239, 0.0, -2.296], [0.0, 0.0, -2.296], [-1.619, 2.805, -2.296], [-3.239, 0.0, -0.316], [0.0, 0.0, -0.316], [-1.619, 2.805, -0.316], [0.0, 1.87, 0.316], [-1.619, 4.675, 0.316], [-3.239, 1.87, 0.316], [0.0, 1.87, 2.296], [-1.619, 4.675, 2.296], [-3.239, 1.87, 2.296], [-3.239, 0.0, 2.929], [0.0, 0.0, 2.929], [-1.619, 2.805, 2.929], [-3.218, 0.026, 5.014], [0.001, -0.042, 4.91], [-1.641, 2.815, 4.923], [-0.032, 1.831, 5.405], [-1.581, 4.647, 5.583], [-3.24, 1.959, 5.647], [-3.349, 0.226, 7.439], [-1.793, 2.317, 7.946], [-4.6, 2.64, 8.08], [-1.679, 4.632, 7.654], [-4.82, -1.042, 7.435], [-2.165, -1.049, 10.124], [-1.743, 2.386, 9.884], [0.029, 0.092, 10.031], [-4.145, 1.982, 11.618], [-3.574, 0.13, 11.436], [-0.83, 1.76, 11.897], [-2.762, 3.064, 12.588], [-3.197, -0.016, 13.389], [-0.929, 4.417, 13.382], [-1.533, 0.406, 15.11], [-0.08, 2.791, 15.089], [-3.212, 2.904, 15.215], [-0.687, 4.441, 17.178], [-0.9, 1.638, 17.392], [-3.227, 0.034, 17.264], [-3.234, 2.989, 19.431], [0.02, 3.13, 19.436], [-1.589, 0.025, 19.438], [-0.609, 1.487, 21.52], [-3.199, 0.361, 21.55], [-0.916, 4.296, 21.692], [-3.211, 2.985, 23.546], [0.15, 2.843, 23.75], [-1.669, 0.317, 23.743]]}, "structure_relaxed_in_r2scan": {"lattice_angstrom": [[0.0, 5.61, 0.0], [-4.858, -2.805, 0.0], [1.936, -0.437, 43.056]], "species": ["Pd", "Pd", "Pd", "La", "Pd", "Pd", "O", "La", "O", "O", "O", "Zn", "Zn", "Zn", "O", "O", "O", "Zn", "Zn", "Zn", "O", "O", "O", "Zn", "Zn", "Zn", "O", "O", "O", "Zn", "Zn", "Zn", "O", "O", "O", "Zn", "Zn", "Zn", "O", "O", "O", "Zn", "Zn", "Zn", "O", "O", "O", "Zn", "Zn", "Zn", "Zn", "Zn", "Zn", "O", "O", "La", "O", "O", "Zn", "O", "La", "O", "Zn", "Zn", "Pd", "Pd", "La", "Pd", "Pd", "Pd", "La", "Pd", "Pd", "Pd", "Pd", "Pd", "La", "Pd", "Pd"], "cartesian_positions_angstrom": [[-2.652, -0.768, -17.32], [-0.246, 3.394, -16.978], [-2.711, 2.026, -17.091], [-0.331, 0.544, -15.548], [-3.302, 0.501, -14.889], [-2.167, 3.455, -14.919], [-1.276, -0.37, -13.76], [-0.085, 3.776, -12.519], [-1.539, 2.855, -10.802], [-4.85, 2.702, -10.782], [-3.331, 0.049, -10.773], [-1.733, -0.862, -10.111], [-4.854, -1.052, -10.112], [-3.134, 1.919, -10.11], [-1.633, -0.928, -8.147], [-0.002, 1.851, -8.146], [-3.22, 1.88, -8.143], [-3.253, 0.007, -7.515], [0.002, 5.592, -7.513], [-1.604, 2.814, -7.51], [-3.242, 0.002, -5.539], [0.001, -0.004, -5.538], [-1.616, 2.807, -5.536], [0.001, 1.867, -4.906], [-1.622, 4.677, -4.906], [-3.236, 1.871, -4.907], [0.0, 1.87, -2.929], [-1.619, 4.675, -2.929], [-3.239, 1.87, -2.929], [-3.239, 0.0, -2.296], [0.0, 0.0, -2.296], [-1.619, 2.805, -2.296], [-3.239, 0.0, -0.316], [0.0, 0.0, -0.316], [-1.619, 2.805, -0.316], [0.0, 1.87, 0.316], [-1.619, 4.675, 0.316], [-3.239, 1.87, 0.316], [0.0, 1.87, 2.296], [-1.619, 4.675, 2.296], [-3.239, 1.87, 2.296], [-3.239, 0.0, 2.929], [0.0, 0.0, 2.929], [-1.619, 2.805, 2.929], [-3.214, 0.024, 5.007], [0.009, -0.054, 4.915], [-1.635, 2.811, 4.914], [-0.025, 1.825, 5.403], [-1.582, 4.642, 5.59], [-3.228, 1.944, 5.62], [-3.368, 0.228, 7.469], [-1.819, 2.337, 7.938], [-4.605, 2.673, 8.082], [-1.671, 4.636, 7.628], [-4.853, -1.039, 7.409], [-2.152, -1.034, 10.109], [-1.753, 2.4, 9.86], [0.042, 0.109, 10.008], [-4.177, 1.967, 11.617], [-3.512, 0.134, 11.464], [-0.836, 1.773, 11.887], [-2.789, 2.996, 12.645], [-3.212, 0.047, 13.44], [-0.944, 4.427, 13.389], [-1.539, 0.388, 15.168], [-0.105, 2.792, 15.125], [-3.208, 2.902, 15.19], [-0.723, 4.416, 17.209], [-0.883, 1.622, 17.441], [-3.239, 0.061, 17.291], [-3.228, 2.987, 19.437], [0.02, 3.158, 19.468], [-1.601, -0.018, 19.468], [-0.616, 1.496, 21.522], [-3.201, 0.392, 21.564], [-0.917, 4.301, 21.741], [-3.198, 2.984, 23.542], [0.184, 2.786, 23.77], [-1.692, 0.372, 23.761]]}}], "notes_on_the_results": {"notes": ["in cell 1 one or more of the contact's atoms have at least four O neighbours, as in their oxide, which the mixed layer's thickness can miss; the barrier is that of this reacted interface", "at electron barriers under 0.37 eV the Fermi level is inside r²SCAN's own conduction band, whose electrons may hold the barrier up", "in its cell the two crystals have mixed, so the interface isn't abrupt: the barrier there is that of the mixed layer found, and not of the contact's own crystal and face, and the interface energy includes the heat of that reaction, as far as this thin cell and short search let it go", "the search could add or remove atoms at the chemical potentials given, as if from a reservoir, and the interface energy includes what that gained; had the two crystals been their only source, with pure elements left over, the same cells would give 1.80 J/m², or less if those elements reacted in turn"]}, "run_times": ["structure search with the learned potential PET-MAD (79 atoms): 319 s on 16 vCPUs (AMD EPYC).", "r²SCAN relaxation in our DFT code (79 atoms): 116 s on 16 vCPUs (AMD EPYC).", "r²SCAN single point in our DFT code (79 atoms): 250 s on 16 vCPUs (AMD EPYC)."]}